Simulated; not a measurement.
{"formula": "Na3Sb", "space_group": "P6_3/mmc", "property": "relaxed structure and ground state", "method": {"name": "RPBE", "program": "dft", "in_general": "The crystal is relaxed with density functional theory in a plane-wave PAW code, using RPBE, a GGA functional, with spin. DFT starts from a learned potential's guess (PET-MAD or PET-OMat) where that lies near the starting structure, and from the starting structure too where the guess goes far. A few collinear magnetic orders are tried wherever a moment survives, and the relaxation keeps the starting symmetry unless such an order lowers it. All this is at 0 K, for perfectly ordered crystals, without zero-point energy, spin–orbit coupling, a Hubbard U or long-range dispersion forces."}, "values": {"volume_Å3_per_atom": 31.27, "density_g_per_cm3": 2.53, "formation_energy_eV_per_atom": -0.438, "band_gap_eV": 0.37, "least_direct_gap_eV": 0.37, "magnetic_order": "none"}, "structure": {"cell": {"a": 5.455, "c": 9.707}, "sites": [["Na", "2b", 0, 0, 0.25], ["Na", "4f", "1/3", "2/3", 0.5821], ["Sb", "2c", "1/3", "2/3", 0.25]], "relaxed_in": "RPBE", "starting_structure": "a measured one from the Crystallography Open Database", "before_relaxation": {"space_group": "P6_3/mmc", "cell": {"a": 5.355, "c": 9.496}, "sites": [["Na", "2b", 0, 0, 0.25], ["Na", "4f", "1/3", "2/3", 0.583], ["Sb", "2c", "1/3", "2/3", 0.25]]}}, "measured": ["Measured at an unlisted temperature: a = 5.355 Å and c = 9.496 Å (Zeitschrift für Physikalische Chemie, Abteilung B: Chemie der Elementarprozesse, Aufbau der Materie 37, 323, 1937; COD 1010292). Cells that old were often given in kX units, and so may be 0.2% too short. The relaxed volume is 6.1% larger. In the measured cell, the relaxed fractional coordinates put every atom within 0.01 Å of its measured place."], "notes_on_the_results": {"notes": ["Relaxed Na₃Sb: space group P6_3/mmc, 8 atoms in the primitive cell, 31.27 Å³ per atom, 2.53 g/cm³", "Neighbours: Na1 has 3 Sb at 3.15 Å and 6 Na at 3.55 Å. Na2 has 4 Sb (1 at 3.22 and 3 at 3.55 Å) and 7 Na (1 at 3.26, 3 at 3.53 and 3 at 3.55 Å). Sb has 11 Na (3 at 3.15, 2 at 3.22 and 6 at 3.55 Å).", "Formation energy: −0.438 eV per atom, from bcc Na (space group Im-3m) and rhombohedral Sb (space group R-3m).", "Magnetism: no moments survive from a start with parallel spins.", "Band gap (RPBE): 0.37 eV, direct, at Γ."]}, "run_times": {"this_calculation": ["RPBE single point, 4 runs (8 atoms): from 4 s (75 k-points, light settings) to 7 s (196 k-points) on 4 vCPUs (Intel Xeon), summing to 23 s.", "RPBE relaxation (8 atoms, 108 k-points, 6 steps): 8 s on 4 vCPUs (Intel Xeon).", "RPBE single point with band energies, 2 runs (8 atoms, 144 k-points): 6 s (bands at 3 k-points) and 7 s (bands at 64 k-points) on 4 vCPUs (Intel Xeon).", "Together these used 2.9 vCPU-minutes."]}}